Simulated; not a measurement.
{"formula": "ZrTiF6", "space_group": "R-3m", "property": "infrared spectrum", "method": {"name": "r²SCAN+U (U = 1.4 eV on Ti), from the harmonic vibrations at Γ and the Born charges, with those charges from Berry phases, and with the electronic permittivity in HSE06", "program": "dft", "known_error": "In our tests of r²SCAN on 200 measured infrared and Raman lines of 41 crystals, half of the frequencies were within 1.6% and nine in ten within 7%, soft ones worst, but no intensity was compared with a measurement; none of those tests was on a magnet."}, "notes": ["In our tests HSE06's electronic permittivity was 5% below the measured one in MnO, and 7 to 25% below PBEsol+U's in four oxides.", "By symmetry, the optical modes are 2A1g + 3Eg, seen in Raman spectra alone; 3A2u + 4Eu, seen in infrared spectra alone; and A1u + A2g, seen in neither.", "Only a few kinds of bond are examined in naming a mode's motion, so it may also stretch others.", "The magnetic order has less symmetry than the atoms, and the modes are averaged over its domains, so any splitting that it causes is left out.", "The lines are at their harmonic, transverse frequencies. Stability away from Γ wasn't calculated. Intensities are areas, averaged over directions and for a mole of the formula as it's written. A relative one has the largest as 100, and is null where symmetry forbids the line. Brackets give the direction of the field that is absorbed. Only the main shares of the kinetic energy are given.", "The remaining notes are on the crystal's structure and ground state.", "In our tests on five chlorides and bromides, the gap in r²SCAN with a U was up to 1.5 eV too narrow. We have tested no fluoride, whose gap may be several eV too narrow.", "r²SCAN+U can choose the wrong magnetic order, or give one to a crystal that really has none.", "With a U, an order of the d orbitals can distort a crystal far more than it really does."], "caution": "Some of these results are doubtful; see the notes after them.", "values": {"infrared_active_lines": 7, "strongest_line_cm-1": 508, "its_intensity_km_per_mol": 1763, "total_intensity_km_per_mol": 3065, "highest_polar_longitudinal_frequency_cm-1": 629, "lines": [{"frequency_cm-1": 20, "symmetry": "Eg", "relative_intensity": null, "raman_active": true, "kinetic_energy": "F 100%"}, {"frequency_cm-1": 23, "symmetry": "A2g", "relative_intensity": null, "raman_active": false, "kinetic_energy": "F 100%"}, {"frequency_cm-1": 133, "symmetry": "Eu (⊥ c)", "relative_intensity": 0, "raman_active": false, "kinetic_energy": "F 100%"}, {"frequency_cm-1": 162, "symmetry": "A1u", "relative_intensity": null, "raman_active": false, "kinetic_energy": "F 100%"}, {"frequency_cm-1": 191, "symmetry": "A2u (∥ c)", "relative_intensity": 9, "raman_active": false, "kinetic_energy": "F 71%, Ti 16%"}, {"frequency_cm-1": 211, "symmetry": "Eu (⊥ c)", "relative_intensity": 16, "raman_active": false, "kinetic_energy": "F 74%, Zr 19%"}, {"frequency_cm-1": 225, "symmetry": "Eg", "relative_intensity": null, "raman_active": true, "kinetic_energy": "F 100%"}, {"frequency_cm-1": 229, "symmetry": "A1g", "relative_intensity": null, "raman_active": true, "kinetic_energy": "F 100%"}, {"frequency_cm-1": 296, "symmetry": "A2u (∥ c)", "relative_intensity": 0, "raman_active": false, "kinetic_energy": "Ti 64%, Zr 33%", "motion": "stretches Ti–F"}, {"frequency_cm-1": 311, "symmetry": "Eu (⊥ c)", "relative_intensity": 0, "raman_active": false, "kinetic_energy": "Ti 71%, Zr 28%", "motion": "stretches Ti–F"}, {"frequency_cm-1": 479, "symmetry": "Eg", "relative_intensity": null, "raman_active": true, "kinetic_energy": "F 100%", "motion": "stretches Zr–F and Ti–F"}, {"frequency_cm-1": 505, "symmetry": "A2u (∥ c)", "relative_intensity": 48, "raman_active": false, "kinetic_energy": "F 81%, Zr 18%", "motion": "stretches Zr–F and Ti–F"}, {"frequency_cm-1": 508, "symmetry": "Eu (⊥ c)", "relative_intensity": 100, "raman_active": false, "kinetic_energy": "F 81%, Zr 17%", "motion": "stretches Zr–F and Ti–F"}, {"frequency_cm-1": 593, "symmetry": "A1g", "relative_intensity": null, "raman_active": true, "kinetic_energy": "F 100%", "motion": "stretches Zr–F and Ti–F"}]}, "structure": {"cell": {"a": 5.866, "c": 14.2}, "sites": [["Zr", "3a", 0, 0, 0], ["Ti", "3b", 0, 0, 0.5], ["F", "18h", 0.1622, 0.8378, 0.082]], "relaxed_in": "r²SCAN+U (U = 1.4 eV on Ti)", "starting_structure": "a measured one from the Crystallography Open Database"}, "ground_state": {"method": "r²SCAN+U", "program": "dft", "energy_above_hull_meV_per_atom": 34, "magnetic_order": "antiferromagnetic"}, "notes_on_the_results": {"notes": ["The Born charges, as means over directions and each element's atoms, are 4.97 for Zr, 2.14 for Ti and −1.19 for F. A line's dipole needn't follow from the mean Born charges, since their principal values run from −2.41 to −0.54 for F. A flat surface's strongest phonon polariton, at which the permittivity is −1, lies at 594 cm⁻¹.", "The lowest vibration at Γ, at 20 cm⁻¹, is too near zero to tell whether the crystal would distort.", "The remaining notes are on the crystal's structure and ground state.", "The crystal's structure is within 0.1 Å of space group Fm-3m.", "The crystal's relaxation began in space group Fm-3m with 8 atoms in the primitive cell, and didn't keep that symmetry."]}, "run_times": {"this_property": ["r²SCAN+U finite-difference Γ-point phonons with their ground state (16 atoms, 60 k-points, spin-polarised): 16 min on 16 vCPUs (AMD EPYC).", "r²SCAN+U single point with Berry-phase polarisation, 15 runs (16 atoms, 100 k-points, spin-polarised): 46 s to 1.7 min each on 16 vCPUs (AMD EPYC), summing to 20 min.", "HSE06 single point (16 atoms, 18 k-points, spin-polarised): 1.9 min on 16 vCPUs (AMD EPYC).", "HSE06 DFPT permittivity and Born charges with their ground state (16 atoms, 18 k-points, 96-point k-mesh for the field's response in a reduced basis, 2×2×2 k-mesh for the exact exchange in that response, spin-polarised): 65 min on 32 vCPUs (AMD EPYC).", "Together these used 45 vCPU-hours."]}}